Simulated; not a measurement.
{"formula": "Zn4TeSe3", "space_group": "R3m", "property": "band gap under pressure", "method": {"name": "r²SCAN+rVV10, from cells of slightly less and more volume with the shape and atoms relaxed, at 0 K", "program": "dft", "known_error": "In our tests of r²SCAN on nine mostly stiff crystals without moments, the gap's dE/d ln V was on average 1.0 eV from the measured one and its dE/dP 7 meV per GPa, though a soft crystal's error per GPa can be many times that."}, "notes": ["The slopes leave out spin–orbit coupling, which can change them.", "The remaining notes are on the crystal's structure and ground state.", "Without spin–orbit coupling, a narrow gap in r²SCAN+rVV10 of a compound of Sb, Te, Hg or Tl can be too wide as well as too narrow.", "With spin–orbit coupling a gap in r²SCAN+rVV10 is usually too narrow, so it needn't be nearer the real one than the gap without."], "structure": {"cell": {"a": 4.069, "c": 39.845}, "sites": [["Zn", "3a", 0, 0, 0], ["Zn", "3a", 0, 0, 0.2418], ["Zn", "3a", 0, 0, 0.4942], ["Zn", "3a", 0, 0, 0.7469], ["Te", "3a", 0, 0, 0.3076], ["Se", "3a", 0, 0, 0.061], ["Se", "3a", 0, 0, 0.5556], ["Se", "3a", 0, 0, 0.8083]], "relaxed_in": "r²SCAN+rVV10", "starting_structure": "a calculated one from the Alexandria database"}, "values": {"gap_slope_with_pressure_meV_per_GPa": 44.1, "gap_slope_with_log_volume_eV": -2.77, "least_direct_gap_slope_with_log_volume_eV": -2.77, "hydrostatic_bulk_modulus_GPa": 62.9}, "ground_state": {"method": "r²SCAN+rVV10", "program": "dft", "energy_above_hull_meV_per_atom": 23, "band_gap_eV": 1.01, "band_gap_with_spin_orbit_eV": 0.74, "magnetic_order": "none"}, "notes_on_the_results": {"notes": ["With 2% less and more volume (steps of 0.02 in ln V), and the shape and atoms relaxed, the pressure changes by +1.31 and −1.20 GPa, which is a bulk modulus of 62.9 GPa. Each 1% of volume changes a by 0.34% and c by 0.32%.", "The r²SCAN+rVV10 gap changes by +55 meV when squeezed and by −56 meV when stretched, so dE/d ln V is −2.77 eV and dE/dP is 44.1 meV per GPa.", "The gap stays direct, so the least direct gap has nearly the same slope."]}, "run_times": {"this_property": ["r²SCAN+rVV10 relaxation in a fixed cell, 5 runs (8 atoms, 256 k-points): from 23 s (3 steps) to 51 s (4 steps) on 16 vCPUs, summing to 2.6 min.", "r²SCAN+rVV10 single point with band energies, 3 runs (8 atoms, bands at 22 k-points): from 15 s (64 k-points) to 17 s (128 k-points) on 4 vCPUs (AMD EPYC), summing to 47 s.", "Together these used 44 vCPU-minutes."]}}